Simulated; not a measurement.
{"formula": "ZrTi3Cu2", "space_group": "P4mm", "property": "surface energy and work function", "of": {"face": "(1 0 0)", "terminations": ["ZrTiCu, with Ti2Cu at 1.51 Å beneath it as cut", "Ti2Cu, with ZrTiCu at 1.51 Å beneath it as cut"]}, "method": {"name": "r²SCAN on a slab", "program": "dft", "known_error": "In our r²SCAN tests, work functions were 0.2 eV too low on average and up to 0.7 (37 faces of 16 crystals), and five elements' mean surface energies within 21% of measurement; compounds' are untested."}, "notes": ["The surface stress is rough: in our test on one face of a metal, it went from 0.8 to 1.9 N/m with the mesh and the thickness.", "The cut breaks 18.6 Ti–Cu (2.63 to 2.69 Å), 15.5 Ti–Ti (2.80 to 3.01 Å), 6.2 Cu–Cu (3.01 Å), 6.2 Zr–Cu (2.92 Å), 6.2 Zr–Ti (2.98 Å) and 3.1 Zr–Zr (3.01 Å) bonds per nm², for the two new faces together.", "The slab's two sides differ, so its energy and stress are their means, and any pair of numbers is in the order of the terminations.", "The slab is bare and stoichiometric. A learned potential (PET-OMat) chose its cut and starting positions, from which r²SCAN relaxed it, with its middle held. A reconstruction may have been missed, and no other thickness was tried."], "structure": {"cell": {"a": 3.01, "c": 10.715}, "sites": [["Zr", "1a", 0, 0, 0], ["Ti", "1a", 0, 0, 0.3302], ["Ti", "1b", 0.5, 0.5, 0.4993], ["Ti", "1b", 0.5, 0.5, 0.805], ["Cu", "1a", 0, 0, 0.6527], ["Cu", "1b", 0.5, 0.5, 0.1859]], "relaxed_in": "r²SCAN", "starting_structure": "a calculated one from the Open Quantum Materials Database", "slab": {"atoms": 30, "thickness_A": 15.1, "surface_cell": {"a": 3.01, "b": 10.71, "gamma": 90.0}}}, "values": {"mean_surface_energy_J_per_m2": 2.2, "work_function_eV": [3.39, 3.62], "mean_tensile_surface_stress_averaged_over_directions_N_per_m": 2.6, "outer_atoms_move_out_from_slab_middle_A": [{"Zr": 0.0, "Ti": -0.07, "Cu": -0.08}, {"Ti": -0.13, "Cu": -0.02}]}, "ground_state": {"method": "r²SCAN", "program": "dft", "energy_above_hull_meV_per_atom": 16, "magnetic_order": "none"}, "notes_on_the_results": {"notes": ["Another cut of this face gives 2.2 J/m²."]}, "run_times": {"this_property": ["The learned potential PET-OMat, first guess at the structure, which DFT may not use (6 atoms): 9 s on 4 vCPUs (AMD EPYC).", "The learned potential PET-OMat, screening and relaxations of candidate slabs, 3 runs (at most 112 atoms): from 51 s (1 face) to 3.4 min (14 faces) on 16 vCPUs (AMD EPYC), summing to 5.1 min.", "r²SCAN relaxation in a fixed cell, 2 runs (6 atoms, 144 k-points, cell with vacuum): 25 s (4 steps) and 43 s (5 steps) on 4 vCPUs (Intel Xeon).", "r²SCAN relaxation in a fixed cell, 4 runs (cell with vacuum): from 2.2 min to 7.4 min (both of those: 60 atoms, 24 k-points, 6 steps) on 16 vCPUs, summing to 16 min.", "r²SCAN single point, 5 runs (6 atoms): from 22 s (324 k-points, cell with vacuum) to 2.6 min (2,376 k-points) on 4 vCPUs (Intel Xeon), summing to 6.0 min.", "r²SCAN single point, 6 runs: from 27 s (12 atoms, 1,242 k-points) to 3.6 min (60 atoms, 54 k-points, cell with vacuum) on 16 vCPUs, summing to 8.8 min.", "Together these used 8.5 vCPU-hours.", "These runs were for 6 cuts of its faces together."]}}